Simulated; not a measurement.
{"film": "amorphous SiOCN with 11% H", "guest": "Cr", "method": "Plane-wave PAW DFT in our DFT code, at Γ, in fixed periodic cells with one added atom of the guest. Many starts were proposed by a learned potential, and r²SCAN found every structure here, with a cutoff of 330 eV, coarse grids and a held total spin. Energies are single points at those structures, with a free spin and the program's search for lower electronic states, in r²SCAN, r²SCAN+rVV10 and PBEsol at 570 eV, and in HSE06 and DD-PBE0 at 510 eV. (The cutoffs are smooth, and the program's warnings quote their upper ends, 10% higher.) Another method may prefer another site, spin or path than r²SCAN's. DD-PBE0 is PBE0 with 1/ε∞ of exact exchange, here 0.36. A full shell with a wide gap was tested for a magnetic state only in r²SCAN. There is no spin–orbit coupling, and no thermal or zero-point term. A cell's highest filled and lowest empty Kohn–Sham levels are given where they lie at the guest, shifted for its images, which can put them outside the gap.", "cells": "The film is modelled by 5 periodic cells, with no surface, which were chosen from 12 for a low energy and a wide gap. Each was built from chosen groups, with no dangling bond, by Wooten, Winer and Weaire's bond switching on our own rough springs, at a chosen 2.25 g/cm³, so its chemistry is assumed, and a deposited film has more defects. The learned potential PET-MAD-S 1.6 then relaxed each, with or without a brief anneal, and kept whichever of 40 or more local disturbances lowered it, and r²SCAN+rVV10 relaxed it to zero stress. This record uses 3 of them.", "check_against_measurements": "We found no measured energy of solution or charge level to check these against. Ten ions' bonds in silica, two silicate glasses and As₂Se₃ were a mean of 3.7% from those in X-ray absorption, and mostly too long, which missed our mark of 3%. The measured ions have compensating charges nearby, which these lack, and six are in a glass of another composition.", "known_errors": "Cells scatter by a median 0.14 eV, and in 10 trials another seed's first search moved the stablest energy by a mean of 0.15 eV (each about 6% of a typical one), and at worst by 0.65 eV. In cells four times as large, 9 energies at charge +1 moved by a mean of 0.02 eV (about 1%), 16 at +2 by 0.10 eV (2%), and 10 at higher charges by 0.25 eV (5%), and at worst by 0.53 eV. About a tenth of charged sites have a potential that is centred away from the guest, and can be further off. VASP's r²SCAN, at the same structures, differed from 21 energies of solution by a mean of 0.04 eV (1.5%). A search twice as hard found a site over 0.1 eV lower for 16 of 81 charges, and ended that much higher for 3. Real films have rarer and deeper sites, and other defects, than a few small cells do, and their density may differ.", "film_alone": {"atoms_in_a_cell": {"Si": 40, "O": 40, "N": 18, "C": 10, "H": 14}, "density_g_per_cm3": 2.35, "r²SCAN_permittivity_at_Γ_as_a_median_of_three_cells": {"static": 4.79, "optical": 2.75}, "gap_at_Γ_eV": {"r²SCAN": 4.75, "r²SCAN+rVV10": 4.66, "PBEsol": 4.15, "HSE06": 5.63, "DD-PBE0": 7.36}}, "definitions": "An energy of solution is that of moving one atom from its own crystal (antiferromagnetic bcc Cr, relaxed in each semilocal method on a dense mesh), or from the vacuum, to the lowest site found in a cell. Any electrons go to or from the middle of that method's gap. A real contact sets another Fermi level, and each eV higher adds the charge × 1 eV, so a negative energy needn't mean that the metal dissolves. A charge is the whole cell's, and needn't be the guest's oxidation state. Its images are corrected by Kumagai and Oba's scheme. Charges from 0 to +3 were tried. A learned potential relaxed over 100 starts in a cell, in its voids and its bonds, and at each charge r²SCAN relaxed the lowest few and some others. In cell 3 r²SCAN also started from low sites found there for Cu. The guest replaces no atom, so a slow reaction with the film could end lower. A charge has values only if r²SCAN leaves no loose electron, hole or spin in the film in at least half of the cells, though the film's own bonds may take up or give a pair of electrons. A level under 0 or over the gap lies in a band. Two of the film's atoms count as bonded up to 0.33 Å over their covalent radii's sum, unless both are Si, Ge, B or P and they share two or more N, O or C neighbours. A bond is listed as broken or made only if their distance also changes by over 0.5 Å, and a metal's contacts with metals, Si or Ge aren't listed.", "stablest_charge_at_mid-gap": {"r²SCAN": "0", "r²SCAN+rVV10": "0", "PBEsol": "0", "HSE06": "0", "DD-PBE0": "0"}, "its_mean_energy_of_solution_eV": {"from_its_crystal": {"r²SCAN": 1.24, "r²SCAN+rVV10": 1.22, "PBEsol": 2.3}, "from_the_free_atom": {"r²SCAN": -2.25, "r²SCAN+rVV10": -2.53, "PBEsol": -2.45, "HSE06": -1.91, "DD-PBE0": -1.94}}, "references'_moments_μB": {"the_free_atom": 6.0, "an_atom_of_its_crystal": {"r²SCAN": 2.4, "r²SCAN+rVV10": 2.4, "PBEsol": 0.0}}, "mean_charge_levels_over_the_valence_edge_eV": {"r²SCAN": {"+3/+2": -0.85, "+2/+1": 1.34, "+1/0": 1.74}, "r²SCAN+rVV10": {"+3/+2": -0.86, "+2/+1": 1.35, "+1/0": 1.75}, "PBEsol": {"+3/+2": -0.88, "+2/+1": 1.17, "+1/0": 1.52}, "HSE06": {"+3/+2": -0.5, "+2/+1": 2.14, "+1/0": 2.38}, "DD-PBE0": {"+3/+2": 0.32, "+2/+1": 3.19, "+1/0": 3.35}}, "methods_agree_on": {"the_stablest_charge": true, "the_sign_from_its_crystal": true, "the_sign_from_the_free_atom": true}, "by_charge": {"0": {"mean_from_its_crystal_eV": {"r²SCAN": 1.24, "r²SCAN+rVV10": 1.22, "PBEsol": 2.3}, "mean_from_the_free_atom_eV": {"r²SCAN": -2.25, "r²SCAN+rVV10": -2.53, "PBEsol": -2.45, "HSE06": -1.91, "DD-PBE0": -1.94}, "r²SCAN_lowest_sites": {"cell 1": {"from_its_crystal_eV": 1.08, "film's_bonds_changed": {"broken": {"Si–N": 1, "N–H": 1}, "made": {"Si–H": 1}}, "neighbours_Å": "N 1.98, N 2.01, O 2.13, O 2.61", "guest's_Bader_charge_e": 1.36, "cell's_moment_μB": 4.0, "guest's_Hirshfeld_moment_μB": 3.71, "highest_filled_level": {"over_the_film's_valence_edge_eV": 1.56, "share_on_the_guest": 0.71}, "lowest_empty_level": {"over_the_film's_valence_edge_eV": 3.09, "share_on_the_guest": 0.72}, "atoms_within_3.6_Å_of_the_guest_xyz": "N 0.94 -1.73 0.20; N 0.26 0.90 -1.78; O -1.95 0.51 0.70; O -1.18 -1.77 -1.52; Si 0.15 -2.64 -1.00; Si 2.33 -1.71 1.15; Si -1.13 1.64 -2.46; Si 1.75 0.69 -2.61; O 2.16 -0.63 2.40; O 2.93 0.35 -1.56; Si -2.62 -0.26 2.06; Si -2.92 1.63 -0.13; H -1.38 -2.23 2.21; N -1.60 -1.43 2.79"}, "cell 2": {"from_its_crystal_eV": 1.43, "film's_bonds_changed": {"broken": {"N–H": 1}}, "neighbours_Å": "H 1.67, N 2.00, O 2.17, N 2.19", "guest's_Bader_charge_e": 1.2, "cell's_moment_μB": 4.0, "guest's_Hirshfeld_moment_μB": 3.75, "highest_filled_level": {"over_the_film's_valence_edge_eV": 1.62, "share_on_the_guest": 0.78}, "atoms_within_3.6_Å_of_the_guest_xyz": "H -0.21 1.20 -1.15; N -0.58 -1.74 -0.81; O 0.48 -1.56 1.42; N 1.10 0.95 1.63; H 1.91 1.48 1.33; Si 0.06 -2.78 0.36; Si 1.47 -0.66 2.30; H 1.37 1.53 -2.00; O -1.38 1.13 2.55; Si 0.03 1.91 2.64; Si -1.57 -1.93 -2.13; H 2.32 -1.07 -2.44"}, "cell 3": {"from_its_crystal_eV": 1.22, "film's_bonds_changed": {"broken": {"Si–C": 1}}, "neighbours_Å": "C 2.08, O 2.32, Si 2.49", "guest's_Bader_charge_e": 0.97, "cell's_moment_μB": 4.0, "guest's_Hirshfeld_moment_μB": 3.91, "highest_filled_level": {"over_the_film's_valence_edge_eV": 1.57, "share_on_the_guest": 0.87}, "lowest_empty_level": {"over_the_film's_valence_edge_eV": 4.38, "share_on_the_guest": 0.52}, "atoms_within_3.6_Å_of_the_guest_xyz": "C -1.27 -0.65 -1.51; O 1.33 -0.73 -1.76; Si -1.58 1.52 1.19; H -1.64 -1.64 -1.23; H -2.10 0.03 -1.66; N 1.77 0.37 2.13; Si -0.02 -0.69 -2.79; N 3.21 0.52 -0.17; Si 2.86 -0.16 -1.68; O -1.63 0.93 2.79; Si 3.09 -0.39 1.28; O -1.12 3.12 0.86; O 2.76 -1.96 0.96; O -0.08 -1.21 3.33"}}}, "+1": {"mean_from_its_crystal_eV": {"r²SCAN": 1.88, "r²SCAN+rVV10": 1.8, "PBEsol": 2.86}, "mean_from_the_free_atom_eV": {"r²SCAN": -1.61, "r²SCAN+rVV10": -1.95, "PBEsol": -1.89, "HSE06": -1.47, "DD-PBE0": -1.6}, "r²SCAN_lowest_sites": {"cell 1": {"from_its_crystal_eV": 1.86, "charge_correction_in_that_eV": 0.34, "film's_bonds_changed": {"broken": {"Si–O": 2, "Si–N": 1}, "made": {"Si–O": 2, "Si–N": 1}}, "neighbours_Å": "O 2.01, O 2.13, O 2.57", "guest's_Bader_charge_e": 0.94, "cell's_moment_μB": 5.0, "guest's_Hirshfeld_moment_μB": 4.52, "highest_filled_level": {"over_the_film's_valence_edge_eV": 2.09, "share_on_the_guest": 0.79}, "atoms_within_3.6_Å_of_the_guest_xyz": "O -0.39 -0.82 1.79; O 0.28 1.56 -1.43; O -0.82 2.34 0.68; O -1.73 -1.85 -0.95; O 2.70 0.57 -0.95; Si -0.69 2.78 -0.88; Si 1.84 1.51 -1.98; O 1.78 -2.71 -0.53; Si -1.90 -1.27 2.49; Si 0.47 -1.20 3.19; O -3.50 -0.24 0.07"}, "cell 2": {"from_its_crystal_eV": 1.92, "charge_correction_in_that_eV": 0.34, "film's_bonds_changed": "none", "neighbours_Å": "O 2.15, N 2.25, O 2.61", "guest's_Bader_charge_e": 0.88, "cell's_moment_μB": 5.0, "guest's_Hirshfeld_moment_μB": 4.62, "highest_filled_level": {"over_the_film's_valence_edge_eV": 1.14, "share_on_the_guest": 0.83}, "atoms_within_3.6_Å_of_the_guest_xyz": "O -1.20 0.49 1.72; N 1.39 -0.83 -1.56; H 2.00 -0.01 -1.60; O 0.77 1.90 1.61; O 2.70 -0.93 0.61; Si 2.23 -2.01 -0.48; Si -0.21 1.34 2.80; O 1.18 -3.04 0.21; Si 0.53 -1.09 -3.06; O -0.99 -0.57 -3.10; Si -2.62 -0.30 2.08; O -2.41 -1.80 1.53; O 0.98 -2.16 2.65"}, "cell 3": {"from_its_crystal_eV": 1.85, "charge_correction_in_that_eV": 0.35, "film's_bonds_changed": {"broken": {"Si–C": 1}}, "neighbours_Å": "C 2.04, O 2.05, O 2.35, Si 2.45, O 2.50", "guest's_Bader_charge_e": 1.31, "cell's_moment_μB": 3.0, "guest's_Hirshfeld_moment_μB": 3.05, "highest_filled_level": {"over_the_film's_valence_edge_eV": -0.31, "share_on_the_guest": 0.3}, "lowest_empty_level": {"over_the_film's_valence_edge_eV": 1.76, "share_on_the_guest": 0.71}, "atoms_within_3.6_Å_of_the_guest_xyz": "C 1.28 -0.71 -1.42; O -0.67 1.63 -1.04; O -2.20 -0.23 -0.79; H 0.51 -1.08 -2.11; H 1.60 -1.61 -0.86; Si 1.04 1.71 1.41; O -0.88 -1.90 1.36; O -1.30 0.38 2.29; Si -1.91 0.92 -1.93; O -0.35 2.65 1.33; Si -1.34 2.83 0.07; Si -1.23 -1.16 2.85; O 1.31 1.12 2.93"}}}, "+2": {"mean_from_its_crystal_eV": {"r²SCAN": 2.92, "r²SCAN+rVV10": 2.78, "PBEsol": 3.77}, "mean_from_the_free_atom_eV": {"r²SCAN": -0.57, "r²SCAN+rVV10": -0.97, "PBEsol": -0.98, "HSE06": -0.8, "DD-PBE0": -1.11}, "r²SCAN_lowest_sites": {"cell 1": {"from_its_crystal_eV": 3.0, "charge_correction_in_that_eV": 1.34, "film's_bonds_changed": {"broken": {"Si–O": 2, "Si–N": 1}, "made": {"Si–O": 2, "Si–N": 1}}, "neighbours_Å": "O 1.97, O 2.14, O 2.16, O 2.26", "guest's_Bader_charge_e": 1.53, "cell's_moment_μB": 4.0, "guest's_Hirshfeld_moment_μB": 3.76, "lowest_empty_level": {"over_the_film's_valence_edge_eV": 0.55, "share_on_the_guest": 0.78}, "atoms_within_3.6_Å_of_the_guest_xyz": "O 0.09 -0.86 1.77; O 0.73 1.37 -1.48; O -0.15 2.05 0.66; O -1.05 -1.78 -0.91; Si -0.16 2.67 -0.90; O -2.86 -0.29 0.13; Si -2.55 -1.89 -0.08; Si -1.39 -1.40 2.54; O 3.18 0.43 -0.92; O -1.65 2.54 -1.42; Si 2.34 1.35 -1.98; N -2.31 0.01 2.65; Si 1.02 -1.29 3.16"}, "cell 2": {"from_its_crystal_eV": 2.83, "charge_correction_in_that_eV": 1.29, "film's_bonds_changed": "none", "neighbours_Å": "O 2.02, O 2.10, O 2.12, N 2.43", "guest's_Bader_charge_e": 1.46, "cell's_moment_μB": 4.0, "guest's_Hirshfeld_moment_μB": 3.73, "lowest_empty_level": {"over_the_film's_valence_edge_eV": 0.8, "share_on_the_guest": 0.75}, "atoms_within_3.6_Å_of_the_guest_xyz": "O 0.89 -1.05 1.47; O -1.09 1.47 -1.02; O -1.85 -0.08 1.03; N 2.29 -0.07 -0.81; O 1.44 2.43 -0.60; O 1.35 -2.58 -0.43; Si 1.41 0.11 2.58; Si 1.99 1.43 -1.78; Si -1.67 0.97 2.40; N 2.36 1.21 1.60; N -1.18 2.40 1.59; Si -1.90 2.53 0.04; Si 2.24 -1.70 -1.47; O 0.76 1.29 -2.82; Si 1.44 -2.62 1.20; Si -0.80 1.69 -2.66; Si -3.37 0.04 0.18; C -0.21 0.50 3.44; Si 2.09 2.76 0.86; O 1.41 -1.60 -2.86"}, "cell 3": {"from_its_crystal_eV": 2.92, "charge_correction_in_that_eV": 1.33, "film's_bonds_changed": "none", "neighbours_Å": "O 2.04, O 2.08, O 2.23, O 2.26, N 2.32", "guest's_Bader_charge_e": 1.48, "cell's_moment_μB": 4.0, "guest's_Hirshfeld_moment_μB": 3.69, "highest_filled_level": {"over_the_film's_valence_edge_eV": -0.86, "share_on_the_guest": 0.8}, "lowest_empty_level": {"over_the_film's_valence_edge_eV": 0.98, "share_on_the_guest": 0.76}, "atoms_within_3.6_Å_of_the_guest_xyz": "O -1.55 -1.27 -0.39; O 1.43 1.34 0.67; O 0.67 -0.57 2.05; O -1.98 1.06 -0.22; N 1.45 -0.84 -1.60; Si 1.75 0.69 2.21; Si -2.70 -0.21 -1.06; Si 1.66 2.45 -0.63; Si -1.02 -2.54 -1.34; C -0.10 2.88 -1.21; Si 2.03 -2.34 -0.87; Si -1.89 2.68 -0.62; O -0.84 -1.75 -2.72; H -0.12 2.52 -2.25; C 0.50 -3.38 -0.73; O 2.63 -2.31 0.61; Si 0.49 -2.01 2.90; Si 2.92 0.02 -2.04; O -0.39 -2.98 1.93; Si 0.68 -1.55 -3.15"}}}, "+3": {"mean_from_its_crystal_eV": {"r²SCAN": 6.14, "r²SCAN+rVV10": 5.97, "PBEsol": 6.72}, "mean_from_the_free_atom_eV": {"r²SCAN": 2.65, "r²SCAN+rVV10": 2.23, "PBEsol": 1.97, "HSE06": 2.52, "DD-PBE0": 2.25}, "r²SCAN_lowest_sites": {"cell 1": {"from_its_crystal_eV": 6.62, "charge_correction_in_that_eV": 2.65, "film's_bonds_changed": {"broken": {"Si–O": 2, "Si–N": 1}, "made": {"Si–O": 2, "Si–N": 1}}, "neighbours_Å": "O 1.97, O 2.17, O 2.20, O 2.21", "guest's_Bader_charge_e": 1.54, "cell's_moment_μB": 5.0, "guest's_Hirshfeld_moment_μB": 3.76, "highest_filled_level": {"over_the_film's_valence_edge_eV": -1.95, "share_on_the_guest": 0.85}, "atoms_within_3.6_Å_of_the_guest_xyz": "O 0.15 -0.84 1.77; O -0.12 2.07 0.64; O 0.80 1.39 -1.51; O -0.98 -1.77 -0.89; O -2.79 -0.29 0.14; Si -0.10 2.69 -0.92; Si -2.48 -1.89 -0.06; Si -1.32 -1.39 2.56; O -1.59 2.56 -1.47; Si 2.42 1.40 -1.94; O 3.28 0.45 -0.93; N -2.24 0.02 2.67; Si 1.09 -1.28 3.16"}, "cell 2": {"from_its_crystal_eV": 5.88, "charge_correction_in_that_eV": 2.85, "film's_bonds_changed": {"broken": {"Si–C": 1}, "made": {"Si–O": 1}}, "neighbours_Å": "O 2.02, O 2.03, N 2.05, H 2.06, N 2.13, C 2.16", "guest's_Bader_charge_e": 1.57, "cell's_moment_μB": 3.0, "guest's_Hirshfeld_moment_μB": 2.8, "lowest_empty_level": {"over_the_film's_valence_edge_eV": -0.47, "share_on_the_guest": 0.62}, "atoms_within_3.6_Å_of_the_guest_xyz": "O 0.20 1.46 -1.38; O 1.21 1.43 0.80; N -0.90 -1.67 0.77; H 1.59 -0.65 1.14; N -0.67 -0.90 -1.82; C -1.79 0.94 0.74; Si -1.02 0.75 -2.27; C 1.82 -1.68 0.90; Si -1.69 -1.98 -0.78; Si -1.98 -0.59 1.79; Si 0.88 2.64 -0.38; Si 0.46 -2.85 1.33; Si -1.32 2.63 1.45; Si 1.29 1.85 2.43; Si 0.52 -1.87 -2.88; O -2.64 1.27 -1.89; Si 2.52 -2.32 -0.72; O -1.32 -0.37 3.23; O -3.16 -1.37 -0.86; Si -3.28 1.38 -0.29"}, "cell 3": {"from_its_crystal_eV": 5.93, "charge_correction_in_that_eV": 2.74, "film's_bonds_changed": {"broken": {"Si–N": 1}, "made": {"Si–O": 1}}, "neighbours_Å": "N 1.95, O 1.99, O 2.02, O 2.02, O 2.23", "guest's_Bader_charge_e": 1.82, "cell's_moment_μB": 3.0, "guest's_Hirshfeld_moment_μB": 2.8, "lowest_empty_level": {"over_the_film's_valence_edge_eV": -1.1, "share_on_the_guest": 0.71}, "atoms_within_3.6_Å_of_the_guest_xyz": "N 1.44 -0.72 -1.10; O 0.54 -0.57 1.83; O 1.25 1.44 0.65; O -1.53 -1.24 -0.45; O -1.93 1.05 -0.35; Si 1.65 0.70 2.13; Si -2.73 -0.21 -1.14; Si -0.98 -2.47 -1.43; Si 1.55 2.52 -0.69; Si 1.99 -2.32 -0.81; C -0.19 2.94 -1.31; O -0.82 -1.55 -2.75; Si 2.77 0.01 -1.95; Si -1.97 2.70 -0.73; Si 0.34 -2.03 2.76; H -0.19 2.56 -2.34; C 0.47 -3.38 -0.81; O -0.55 -2.99 1.80"}}}}, "doubts": ["Some of these results are doubtful; see the notes after them."], "notes_on_the_results": {"doubts": ["No lower charge than the stablest was tried.", "At charge +1 in cell 1, the film ends 0.07 eV lower in r²SCAN once the guest is taken out again, and that gain isn't counted.", "At charge +1, the cells' sites rank quite differently in DD-PBE0 than in r²SCAN, so the mean there is probably too high, and its levels unsure.", "At charge +2 in cell 1, the film ends 0.07 eV lower in r²SCAN once the guest is taken out again, and that gain isn't counted.", "At charge +3 in cell 1, in r²SCAN, r²SCAN+rVV10, PBEsol, HSE06 and DD-PBE0, a hole lies in the film, or in a new bond between its anions.", "At charge +3 in cell 1, the state in r²SCAN, r²SCAN+rVV10, PBEsol, HSE06 and DD-PBE0 has a moment of about 5 μB, but the structure was found with 3.", "At charge +3 in cell 1, the film ends 0.07 eV lower in r²SCAN once the guest is taken out again, and that gain isn't counted.", "At charge +3, the cells' sites rank quite differently in PBEsol and DD-PBE0 than in r²SCAN, so the mean there is probably too high, and its levels unsure."]}, "run_times": ["the guest's starting places, by geometry alone, 3 runs: 9 to 11 s each on 4 vCPUs (AMD EPYC 9755).", "relaxations with a learned potential, and not DFT, 24 runs (123 atoms): 5 to 23 s each on one shared H100.", "relaxations at each charge, in r²SCAN at the searches' cutoff, in our DFT code, 3 runs (123 atoms): 236 to 284 s each on one H100.", "single points in r²SCAN, then r²SCAN+rVV10, then PBEsol, with the search for lower states, in our DFT code, 15 runs (122 to 123 atoms): 45 to 352 s each on 8 vCPUs (AMD EPYC, AMD EPYC 9755).", "single points in HSE06, then DD-PBE0, with the search for lower states, in our DFT code, 3 runs (122 atoms): 16 to 19 s each on one H200.", "relaxations of the film with the guest taken out, in r²SCAN at the searches' cutoff, in our DFT code, 3 runs (122 atoms): 251 to 443 s each on 4 vCPUs (AMD EPYC 9755).", "single points in r²SCAN, with the search for lower states, in our DFT code, 2 runs (122 atoms): 52 to 460 s each on 8 vCPUs (AMD EPYC 9755).", "single points in HSE06, then DD-PBE0, with the search for lower states, in our DFT code, 12 runs (123 atoms): 29 to 43 s each on one H100.", "relaxations at each charge, in r²SCAN at the searches' cutoff, in our DFT code, 4 runs (123 atoms): 264 to 354 s each on 4 vCPUs (AMD EPYC 9755).", "the free atom in r²SCAN, in our DFT code (1 atoms): 26 s on 8 vCPUs (AMD EPYC).", "the free atom in r²SCAN+rVV10, in our DFT code (1 atoms): 35 s on 8 vCPUs (AMD EPYC).", "the free atom in PBEsol, in our DFT code (1 atoms): 19 s on 8 vCPUs (AMD EPYC).", "the free atom in HSE06, in our DFT code (1 atoms): 29 s on 8 vCPUs (AMD EPYC).", "the free atom in DD-PBE0, in our DFT code (1 atoms): 46 s on 8 vCPUs (AMD EPYC 9755).", "the guest's own crystal, relaxed in r²SCAN, in our DFT code (2 atoms): 11 s on 8 vCPUs (AMD EPYC).", "the guest's own crystal, relaxed in r²SCAN+rVV10, in our DFT code (2 atoms): 11 s on 8 vCPUs (AMD EPYC).", "the guest's own crystal, relaxed in PBEsol, in our DFT code (2 atoms): 16 s on 8 vCPUs (AMD EPYC)."]}